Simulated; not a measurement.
{"formula": "Y2SnTe4", "space_group": "C2/m", "property": "dielectric response", "method": {"name": "r²SCAN perturbation theory for the field, and r²SCAN+rVV10 finite displacements for the vibrations, at 0 K", "program": "dft", "known_error": "In our tests against measurements, in r²SCAN, electronic permittivities of main-group and closed-shell compounds were typically 4% too high (65 crystals), and static ones from 20 to 40 were 16% off (20, mostly measured at room temperature)."}, "notes": ["In our tests on crystals that have gaps under 1.5 eV and no Pb or Bi, the electronic permittivity was up to 40% off.", "The indices and the reflectance, at normal incidence, hold well below the gap and above the vibrations, and the polarisability is by Clausius and Mossotti's relation. A single permittivity is a mean over directions, and the single index and the reflectance follow from the mean electronic permittivity. The principal indices are listed lowest first, and the birefringence is their spread.", "Tensors have x along a and y in the plane of a and b, and a Born tensor is that of the atom at its site's listed position, with a row for each direction of the field. An element's sites are numbered in the structure's order.", "The listed frequencies are harmonic, at Γ and transverse, with each degenerate set given once. Stability away from Γ wasn't calculated.", "The values leave out spin–orbit coupling.", "The remaining notes are on the crystal's structure and ground state.", "Without spin–orbit coupling, a narrow gap in r²SCAN+rVV10 of a compound of Sb, Te, Hg or Tl can be too wide as well as too narrow."], "caution": "Some of these results are doubtful; see the notes after them.", "structure": {"cell": {"a": 16.38, "b": 4.383, "c": 7.599, "beta": 115.83}, "sites": [["Y", "4i", 0.2619, 0, 0.2768], ["Sn", "2a", 0, 0, 0], ["Te", "4i", 0.1236, 0, 0.4558], ["Te", "4i", 0.3628, 0, 0.0177]], "relaxed_in": "r²SCAN+rVV10", "starting_structure": "a calculated one from the Alexandria database"}, "values": {"static_permittivity": 30.2, "electronic_permittivity": 10.9, "ionic_permittivity": 19.3, "refractive_index": 3.31, "principal_refractive_indices": [3.117, 3.352, 3.445], "birefringence": 0.328, "reflectance_below_the_gap": 0.287, "electronic_polarisability_Å3_per_formula_unit": 45.0, "static_permittivity_tensor": [[32.7, 0, 11.1], [0, 31.9, 0], [11.1, 0, 25.9]], "electronic_permittivity_tensor": [[11.0, 0, 1.1], [0, 11.2, 0], [1.1, 0, 10.6]], "born_charges_e": [{"site": "Y", "mean": 4.0, "tensor": [[3.48, 0, -0.29], [0, 4.32, 0], [-0.02, 0, 4.21]]}, {"site": "Sn", "mean": 4.57, "tensor": [[5.11, 0, 1.64], [0, 4.61, 0], [1.61, 0, 3.98]]}, {"site": "Te1", "mean": -2.72, "tensor": [[-1.71, 0, -0.62], [0, -2.52, 0], [-0.74, 0, -3.93]]}, {"site": "Te2", "mean": -3.57, "tensor": [[-4.33, 0, 0.09], [0, -4.1, 0], [-0.05, 0, -2.27]]}], "infrared_active_frequencies_cm-1": [51, 67, 79, 87, 89, 119, 133, 137, 180], "permittivity_that_each_adds": [2.28, 6.38, 0.09, 2.3, 2.46, 0.47, 2.32, 2.58, 0.39], "other_optical_frequencies_cm-1": [59, 61, 79, 99, 104, 116, 135, 150, 181], "highest_polar_longitudinal_frequency_cm-1": 196}, "ground_state": {"method": "r²SCAN+rVV10", "program": "dft", "energy_above_hull_meV_per_atom": 55, "magnetic_order": "none"}, "notes_on_the_results": {"notes": ["The least direct gap is only 1.11 eV in r²SCAN+rVV10, whose gaps are usually too narrow, so the electronic permittivity and the figures that grow with it may be too large. In our tests r²SCAN's ε∞ was 7% above measurement in GaAs, but 29% in Cu₂O, whose band edge has d states.", "Of the 19.3 that the ions add to the mean permittivity, 6.38 comes from the vibration at 67 cm⁻¹ (kinetic energy 64% Sn and 30% Te), 2.58 from that at 137 cm⁻¹ (61% Y and 35% Te) and 2.46 from that at 89 cm⁻¹ (78% Sn and 14% Te). The lowest vibration that adds 0.1 or more is at 51 cm⁻¹ (78% Sn and 14% Te), and adds 2.28. The polar vibrations' mean frequency, weighted by what each adds and taken over inverse squares, is 77 cm⁻¹.", "The lowest optical vibration's kinetic energy is 78% Sn and 14% Te, and the highest one's 83% Y and 17% Te.", "The structure's symmetry forbids piezoelectricity."]}, "run_times": {"this_property": ["r²SCAN+rVV10 finite-difference Γ-point phonons with their ground state (7 atoms, 96 k-points): 80 s on 16 vCPUs (Intel Xeon).", "r²SCAN DFPT permittivity and Born charges with their ground state (7 atoms, 96 k-points, further k-points of its own for the field's response): 28 s on 16 vCPUs (AMD EPYC).", "Together these used 29 vCPU-minutes."]}}